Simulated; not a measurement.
{"formula": "PdCu2Au", "space_group": "Pmmn", "property": "orbital make-up of the electronic states", "method": {"name": "r²SCAN, with Löwdin's projections of the states", "program": "our DFT code", "known_error": "In our tests on 61 crystals, our DFT code and VASP agreed within 0.05 eV on a centre and 1 point on a share nine times in ten, but another choice of orbitals often changes a share by 10 to 60% of itself, and typically moves a centre by 0.1 eV, or by 0.3 for an early metal's d and 0.7 for a metal's p."}, "notes": ["Our DFT code projects the states on free atoms' orbitals, made orthogonal by Löwdin's method, and our own script averages over energy, so counts and shares are approximate.", "A shell's centre is the mean energy of the middle 80% of its filled states, over all its element's atoms, and its marks are the means around their 10% and 90% points. Its count includes its share of the bonds, so a formally empty shell has one too.", "Energies are from the Fermi level, and states are counted down to −12 eV. A shell may have gaps between its marks, so its centre is a mean and needn't be a level. Weight in a distant band can pull a mark far out, and the centre too.", "Densities of states are of both spins, and are converged to about 5%, except beside narrow peaks and in dips. Those at the Fermi level are averaged over about 0.1 eV, so beside a steep edge they take in its tail.", "These states are calculated without spin–orbit coupling, which would split Au 5d."], "caution": "Some of these results are doubtful; see the notes after them.", "structure": {"origin_choice": 2, "cell": {"a": 4.383, "b": 5.729, "c": 4.405}, "sites": [["Pd", "2a", 0.25, 0.25, 0.2206], ["Cu", "4e", 0.25, 0, 0.7165], ["Au", "2b", 0.25, 0.75, 0.22]], "relaxed_in": "r²SCAN", "starting_structure": "a calculated one from the Open Quantum Materials Database"}, "values": {"filled_shells": {"Pd 4d": {"electrons_per_atom": 9.5, "centre_eV": -2.7, "lower_mark_eV": -5.2, "upper_mark_eV": -1.1}, "Cu 3d": {"electrons_per_atom": 9.8, "centre_eV": -2.34, "lower_mark_eV": -4.2, "upper_mark_eV": -1.3}, "Au 5d": {"electrons_per_atom": 9.7, "centre_eV": -4.8, "lower_mark_eV": -6.0, "upper_mark_eV": -2.0}}, "states_at_the_fermi_level_per_eV_per_atom": 0.27, "mean_states_per_eV_per_atom_in_ranges_from_the_fermi_level": {"−1.5 to 0 eV": 1.17, "−0.3 to 0 eV": 0.28, "0 to 0.3 eV": 0.26, "0 to 1.5 eV": 0.28}, "shares_at_the_fermi_level_percent": {"Pd 4d": 21, "Cu 3d": 20, "Au 5d": 6, "the rest": 53}, "states_at_the_fermi_level_per_eV_per_atom_of_its_element": {"Pd 4d": 0.23, "Cu 3d": 0.11, "Au 5d": 0.064}}, "ground_state": {"method": "r²SCAN", "program": "our DFT code", "energy_above_hull_meV_per_atom": 13, "magnetic_order": "none"}, "notes_on_the_results": {"notes": ["Within 1.5 eV of the Fermi level the density of states, per eV and atom and averaged over about 0.1 eV, is highest (2.93) at −1.35 eV. It stays above half of that from −2.53 to −0.93 eV, which reaches beyond those 1.5 eV. Within 1.5 eV of the Fermi level it is lowest (0.25) at the upper end of that range.", "The rest of the states lies in shells that aren't named, such as most elements' outer s, or in no orbital, as between the atoms. At the Fermi level it is so large that the named shells are a poor description. Most metals' empty p shells aren't projected on, so their neighbours' counts and shares take in part of that weight.", "The remaining notes are on the crystal's structure and ground state.", "The crystal lies 13 meV per atom above another structure of this formula, one from OQMD in space group I4/mmm."]}, "run_times": {"this_property": ["Our DFT code, r²SCAN single point with density of states (8 atoms, 384 k-points, 2,700-point k-mesh for the density of states): 37 s on 16 vCPUs (Intel Xeon)."]}}